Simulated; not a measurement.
{"series": "Competing phases: rutile TiO₂ with 2 M for Ti and 1 O vacancy in 12 formula units, in the lowest arrangement found, stress-free", "what_changes": "M", "about": "These values are gathered from the members' own records, and the series may have further members that aren't given here. A pair of members is compared in the methods that have both. The methods disagree on it if two put it in opposite orders, each by more than any stated margin, and it's otherwise too close to tell if one is within that margin. Signs are counted likewise. A percentage is null where the mean size is within the margin. Agreement between methods doesn't show that they're right.", "quantities": [{"quantity": "the anatase phase's energy over the rutile one's, in meV per formula unit"}, {"quantity": "the α-PbO₂-type phase's energy over the rutile one's, in meV per formula unit", "methods_and_checks": ["DFT in VASP at 0 K, in small ordered cells, from structures that the learned potential PET-MAD proposed. Each functional has its own relaxations, but for HSE06, which is on the r²SCAN+rVV10 structures. Of the checks against measurements that bear on such cells, r²SCAN+rVV10 passed none and missed 1, as the members' records say. A doped cell is one arrangement in one shape of cell, either of which can decide the sign of a change. Every method here puts undoped anatase, brookite and α-PbO₂-type TiO₂ below rutile, though all three are measured to lie above it."], "agreement": {"margin": 1.5, "all methods": {"on_each_pair's_order": {"agree": 69, "disagree": 8, "too_close_to_tell": 1}}}}]}